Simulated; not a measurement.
{"compound": "Nb(acac)(OMe)3Cl", "formula": "C8H16ClNbO5", "g_per_mol": 320.6, "ligands_with_charges_guessed_from_their_bond_lengths": {"acac": "CC(=O)C=C(C)[O-], bound by 2 O", "OMe": "C[O-], bound by 1 O", "Cl": "[Cl-], bound by 1 Cl"}, "crystal": "The start is a measured structure (at 100 K, Herbst et al., 2010, doi:10.1107/S1600536810021719; COD 2226633). As it's used here, it's in Pbca and is made of molecules, with 8 C8H16ClNbO5 in a primitive cell.", "method": "Plane-wave PAW DFT in VASP 6.6.1, at 520 eV, without spin–orbit coupling. rev-vdW-DF2 relaxed the crystal, with its cell and in its starting symmetry unless a mode at Γ proved clearly unstable, and the free molecule. r²SCAN-D4, r²SCAN+rVV10 and, in all but the dearest crystals, PBE0-D4 are single points on those structures. The compound is taken to stay this crystal and to evaporate whole: melting, other crystal forms, the loss of a ligand and decomposition weren't calculated, so a value doesn't show that it can be sublimed. Each molecule is in a cube that keeps it over 9 Å from its images, with a dipole correction. The crystal's k-mesh is 2×2×1 for its energies, in a primitive cell of 12.3×12.9×15.3 Å, and repeats over at least 10.5 Å for its relaxation. PBE0's exact exchange is cut off at 7 Å in both phases. No larger or smaller molecule was tried in the vapour. Its vibrations weren't calculated, so it has no vapour pressure, and the crystal's stability is untested.", "known_errors": ["In a check against measurements, rev-vdW-DF2 met our marks for enthalpies and temperatures, but missed our mark for changes between like compounds. They're mostly halides, carbonyls, cyclopentadienyls and β-diketonates, with no amide or alkoxide. Some vibrations, single points and gases' shapes were redone after its first scores.", "On 69 measured crystals the enthalpy's mean error was 13% in rev-vdW-DF2, 13% in r²SCAN-D4, 19% in r²SCAN+rVV10 and 11% in PBE0-D4, with biases of +8%, +3%, +17% and +3%. Part of that is the measurements', as two of one compound differ by 13% on average, in the 39 that have several. In rev-vdW-DF2 the change between 92 like pairs was off by 14 kJ/mol (81% of its mean size), with the right sign in 40 of the 53 changes of 10 kJ/mol or more.", "On 29, the kelvins at which a measured pressure is reached were off by 8%, 12%, 8% and 12%, in that order of methods, and the pressures by a mean 1.0, 1.6, 1.0 and 1.7 powers of ten. For the 16 metal-organics, hypothetical packings included, log10 of the calculated pressure over the measured one averaged +1.2, +1.9, +0.1 and +2.4, and 9 M(acac)3's entropies of sublimation were 12 to 20% too high, which r²SCAN+rVV10's high enthalpies offset.", "Hypothetical packings were off by 24% in 25 enthalpies and 15% in 6 temperatures, in rev-vdW-DF2. The worst temperature, ZrBr4's, was off by -44%.", "A second DFT program, our DFT code, repeated 44 early crystals' static energies on the same structures. It differed by a mean 1.5% in r²SCAN+rVV10, but was always lower in rev-vdW-DF2: by 4 to 7% for compounds with carbon, and by up to 18% for halides.", "In small crystals, 680 eV (six tested) or finer grids (five) moved the static energies by 0.6% at most. Another 3 Å on the least vacuum and the mesh's least repeat (eleven) moved them by up to 0.3%, or 2% in SbI3. A larger cell for the vibrations moved six crystals' entropies by up to 1.6%, and their lowest optical modes by up to 7%, but in 39 whose first cell had forces of over 0.04 eV/Å it moved the entropy by up to 6%, and in 17 of those a low mode by 10 to 58%. ", "For a random 30 early molecules of over 35 atoms, a longer search of the gas's shapes, from another seed, gained at most 0.6 kJ/mol (0.3% of the static energy). "], "spin": {"net_unpaired_electrons": "0", "about": "No other spin of the crystal's own molecule was calculated."}, "sublimation": [{"change": "Nb(acac)(OMe)3Cl, crystal → Nb(acac)(OMe)3Cl, gas", "static_energy_kJ_per_mol": {"rev-vdW-DF2": 124.9, "r²SCAN-D4": 116.9, "r²SCAN+rVV10": 134.1, "PBE0-D4": 110.7, "range": "23.4 kJ/mol, 19% of their mean size"}, "enthalpy_at_298_K_kJ_per_mol_guessed_as_2RT_less": {"rev-vdW-DF2": 119.9, "r²SCAN-D4": 111.9, "r²SCAN+rVV10": 129.1, "PBE0-D4": 105.8, "range": "23.3 kJ/mol, 20% of their mean size"}}], "parts_of_the_first_static_energy_kJ_per_mol": {"parting_the_rigid_molecules_in_rev-vdW-DF2": 134.8, "their_relaxing_in_the_gas_in_rev-vdW-DF2": -9.9, "the_D4_term_of_r²SCAN-D4": 58.8, "the_D4_term_of_PBE0-D4": 101.8}, "in_rev-vdW-DF2": {"mean_bonds_Å": {"measured": {"Nb–Cl": 2.469, "Nb–O": 1.96}, "relaxed_crystal": {"Nb–Cl": 2.478, "Nb–O": 1.975}, "gas": {"Nb–Cl": 2.431, "Nb–O": 1.982}}, "crystal": {"density_g_per_cm3": 1.754, "short_contacts_between_molecules_Å": {"O···H": 2.29, "Cl···H": 2.73, "C···H": 2.7, "Nb···C": 4.32}, "space_group": "Pbca", "hall_symbol": "-P 2ac 2ab", "cell_Å_and_degrees": [12.298, 12.879, 15.332, 90.0, 90.0, 90.0], "fractional_sites": "Nb 0.1811 0.1910 0.6388; Cl 0.0318 0.3202 0.6420; O 0.2469 0.2900 0.5419; O 0.0942 0.1374 0.5309; O 0.0992 0.1086 0.7164; O 0.2930 0.0968 0.6083; O 0.2557 0.2768 0.7185; C 0.1426 0.2519 0.4157; C 0.2257 0.3042 0.4601; C 0.0814 0.1709 0.4517; C 0.0021 0.0911 0.7639; C 0.3610 0.0699 0.5368; C 0.2714 0.3822 0.7417; C 0.2988 0.3779 0.4124; C 0.9954 0.1184 0.3990; H 0.1303 0.2704 0.3472; H 0.0224 0.0614 0.8292; H 0.9557 0.1643 0.7696; H 0.9516 0.0328 0.7304; H 0.3149 0.0743 0.4751; H 0.3917 0.9903 0.5465; H 0.4301 0.1244 0.5327; H 0.2849 0.4297 0.6830; H 0.3422 0.3878 0.7855; H 0.1981 0.4113 0.7754; H 0.3210 0.4436 0.4547; H 0.2613 0.4054 0.3515; H 0.3745 0.3361 0.3955; H 0.9919 0.0348 0.4139; H 0.9157 0.1514 0.4179; H 0.0064 0.1317 0.3287"}, "gas": {"Nb(acac)(OMe)3Cl": {"search": "The learned potential OrbMol-v2 relaxed 32 shaken starts, with any groups turned, and no other isomer tried. DFT relaxed the shape that it has in the crystal's start, and the potential's lowest. They ended within 0.3 kJ/mol.", "ligand_atoms_at_bonding_distance": "Nb has 1 Cl and 5 O", "dipole_D": 4.23, "structure_Å": "Nb -0.766 -0.005 0.149; Cl 0.662 0.701 1.986; O 0.779 -1.430 -0.134; O 0.595 1.159 -0.987; O -1.803 1.550 0.369; O -1.413 -0.607 -1.537; O -1.605 -1.246 1.290; C 2.567 -0.162 -1.046; C 2.006 -1.331 -0.512; C 1.839 1.013 -1.284; C -1.690 2.933 0.613; C -0.952 -0.993 -2.809; C -1.326 -2.189 2.299; C 2.835 -2.571 -0.344; C 2.495 2.205 -1.917; H 3.617 -0.182 -1.334; H -2.696 3.374 0.683; H -1.145 3.097 1.558; H -1.135 3.417 -0.210; H -0.401 -0.162 -3.287; H -1.810 -1.263 -3.444; H -0.280 -1.866 -2.726; H -0.679 -2.989 1.899; H -2.270 -2.627 2.659; H -0.804 -1.691 3.135; H 3.831 -2.473 -0.793; H 2.309 -3.431 -0.785; H 2.944 -2.776 0.733; H 1.883 2.563 -2.758; H 2.531 3.020 -1.175; H 3.513 1.989 -2.263"}}}, "run_times": ["r²SCAN single point on a molecule, to choose its spin, in VASP (31 atoms): 52 s on 16 vCPUs (Intel Xeon).", "rev-vdW-DF2 relaxation of a crystal and its cell in VASP (248 atoms): 1,490 s on 32 vCPUs (AMD EPYC).", "single points on a crystal, up to r²SCAN+rVV10, in VASP (248 atoms): 1,155 s on 32 vCPUs (AMD EPYC).", "single points on a crystal, up to PBE0, in VASP (248 atoms): 7,441 s on 32 vCPUs (AMD EPYC).", "rev-vdW-DF2 single point on a molecule in its crystal's shape, in VASP (31 atoms): 124 s on 16 vCPUs (Intel Xeon).", "a search of a molecule's shapes, with the learned potential OrbMol-v2 (31 atoms): 92 s on 8 vCPUs (AMD EPYC).", "rev-vdW-DF2 relaxation of a molecule in VASP, 2 runs (31 atoms): 1,338 to 1,587 s each on 16 vCPUs (AMD EPYC).", "single points on a molecule, up to r²SCAN+rVV10, in VASP (31 atoms): 321 s on 16 vCPUs (AMD EPYC).", "single points on a molecule, up to PBE0, in VASP (31 atoms): 149 s on 16 vCPUs (AMD EPYC)."]}